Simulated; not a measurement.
{"formula": "Y3Ag4InS8", "space_group": "R-3m", "property": "Bader charges", "method": {"name": "r²SCAN+rVV10, with Bader's analysis of the density", "program": "our DFT code", "known_error": "In our tests on over 100 crystals, our DFT code's and VASP's mean charges of an element differed by 0.01 e in the median, and by about 0.3 e at most, in perchlorates, where our DFT code's match a calculation with all the electrons."}, "notes": ["Sites are numbered by element in the order of the structure's list, and are given only where an element's atoms differ by 0.05 e or more.", "A Bader charge is not an oxidation state: in a salt it's usually smaller, and in an alloy it also counts how the atoms share the space.", "Our own script averages the atoms' charges, and gives any maximum of the density on a bond between two like atoms of a non-metal or metalloid to those atoms.", "The remaining notes are on the crystal's structure and ground state.", "r²SCAN+rVV10 puts Cu's and Ag's filled d levels too high, so such a compound's gap is typically 0.6 to 1.1 eV too narrow, and can close."], "values": {"mean_charges_e": {"Ag": 0.5, "Y": 2.02, "In": 1.4, "S": -1.19}, "charges_of_unlike_sites_e": {"S1": -1.26, "S2": -1.16}, "mean_basin_volumes_Å3": {"Ag": 18.5, "Y": 14.2, "In": 15.5, "S": 25.1}}, "structure": {"cell": {"a": 7.877, "c": 18.574}, "sites": [["Ag", "3a", 0, 0, 0], ["Ag", "9e", 0.5, 0, 0], ["Y", "9d", 0.5, 0, 0.5], ["In", "3b", 0, 0, 0.5], ["S", "6c", 0, 0, 0.2466], ["S", "18h", 0.1629, 0.8371, 0.5807]], "relaxed_in": "r²SCAN+rVV10", "starting_structure": "a calculated one from the Alexandria database"}, "ground_state": {"method": "r²SCAN+rVV10", "program": "our DFT code", "energy_above_hull_meV_per_atom": 43, "magnetic_order": "none"}, "notes_on_the_results": {"notes": ["The remaining notes are on the crystal's structure and ground state.", "The crystal's relaxation began in space group C2/m with 16 atoms in the primitive cell, and ended within 0.03 Å of the higher symmetry of space group R-3m."]}, "run_times": {"this_property": ["Our DFT code, r²SCAN+rVV10 single point with Bader charges (16 atoms, 5×5×5 k-mesh): 13 s on 16 vCPUs (AMD EPYC)."]}}